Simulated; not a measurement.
{"material": "amorphous SiO₂/largely crystalline HfO₂ with an oxide layer of 50% Sr and 50% Zr, at 10.9×10¹⁴ cations/cm²", "family": "thinner and thicker dipole layers between amorphous silica and largely crystalline hafnia", "design": {"dopant": "Zr", "codopant": "Sr", "share": 50, "cations": 12}, "added_cations_1e14_per_cm2": {"Sr": 5.44, "Zr": 5.44}, "method": "Learned potentials made this structure. NEP89 quenched the two films, and PET-MAD relaxed them, and then, with every mass set to 25 u, melted the middle of the stack at 5000 K, held it at 3200 K for 4.5 ps, cooled it to 1400 K in 9 ps and then to 100 K, and relaxed it. r²SCAN at 500 eV (PAW, Γ point, dipole correction) then relaxed it for up to 12 steps, towards 0.12 eV/Å. Atoms tagged 0 stayed where the potentials put them, and those tagged 2 moved as one body. The undoped stacks' and crystalline oxides' values were calculated beforehand in the DFT code, with the same PAW files. A threshold shift is the vacuum step of a blank, which is the same stack with a layer of HfO₂, less this stack's. The blank's layer has as many cations as this one. What HSE06 adds to the blank is taken from a blank with eight. No cell was tested for whether bonds still join the silica to the hafnia.", "check_against_measurements": "At this dose the method failed its check. With La, Al and Y, mean shifts from the blank were 0.37 V off, where predicting no shift gives 0.29, though the three came out in the measured order. From the stack with no layer, which wasn't the check's zero, they were 0.20 V off. The measured values were interpolated or scaled from other doses, and the other elements and quantities are unchecked at this one. Measured with Sr alone, in other stacks: the most negative of five caps of unknown dose (Kirsch et al., Applied Physics Letters, 2008), whose shifts were 0.25 to 0.6 V in size (Sivasubramani et al., VLSI Symposium 2007). No measured shift was compared for Zr.", "limits": "There is no silicon channel, gate metal or fixed charge, and the layer was put at the interface by hand. The potentials have no explicit long-range electrostatics. PET-MAD's energies favour large dipoles more than r²SCAN's do, so it probably exaggerates differences between layers. The slab's free faces can set its gap. The melt's height is fixed by an assumed volume for each oxide, which the added thickness mostly repeats.", "note": "This is one small glass. Its step scatters from glass to glass by 0.6 to 1.2 V, depending on the layer, so only the mean of many is a prediction. A state's shares are as the DFT code divides it among the atoms, and another division would give other shares.", "zero_of_the_shifts": "The blank only adds HfO₂ to HfO₂, which should shift nothing, yet its vacuum step lies 0.41 ± 0.05 V from that of the stack with no layer, for an unknown cause. So the zero of these shifts is unsure by about that much, and those from the blank were mostly more negative than the measured ones.", "threshold_shift_of_all_cells_V": {"mean": -0.906, "standard_error": 0.074, "cells": 127, "mean_from_the_stack_with_no_layer": -0.501}, "r2SCAN": {"vacuum_step_hafnia_less_silica_eV": -1.624, "slab_gap_eV": 3.764, "highest_filled_state_shares": {"O": 0.96, "Si": 0.04, "Hf": 0.0, "Sr": 0.0, "Zr": 0.0}, "lowest_empty_state_shares": {"O": 0.39, "Si": 0.01, "Hf": 0.07, "Sr": 0.03, "Zr": 0.5}, "threshold_shift_V": -0.292, "largest_force_left_eV_per_angstrom": 0.109, "dopants": {"Sr": {"effective_coordination_number": 5.64, "oxygen_bond_angstrom": 2.519, "share_of_its_oxygens_on_Si": 0.45, "share_of_its_oxygens_on_Hf": 0.42}, "Zr": {"effective_coordination_number": 5.07, "oxygen_bond_angstrom": 2.08, "share_of_its_oxygens_on_Si": 0.36, "share_of_its_oxygens_on_Hf": 0.48}}, "Si_O_Si_bridges": 43, "oxygens_on_one_Si": 12, "O_O_bonds": 0}, "structure_from_the_learned_potentials": {"cell_angstrom": [10.5, 10.5, 30.0], "elements": "O Si Si Si O O O Si O O O Si Si O Si O Si Si Si O Si O O Si O O O Si Si O O O O O Si O O Si O O Si O O O O Si O O Si O O O O Si O Si O O O Si Si O O Si O O O O O O O O O O O O O O O Hf O O O Hf O O O Hf O O Hf O Hf O O O O Hf O O O Hf O O Hf O O Hf Hf Hf O O O Hf O Hf O O O O O Hf Hf Hf Hf O O O Hf Hf O O Hf O O O Hf Hf Hf O Hf O O O O O O Sr O O Zr O O Sr O O O Sr Zr Zr O O Sr O Sr Zr O Zr O Sr Zr O O O", "tags": "001111000001101110010001101001100011101001111100110101001111100011011110122121111112121212212111211222211221211221212212121221111222122211212221111111111111111111111111111111", "positions_angstrom": [[3.377, 3.662, 5.78], [4.443, 4.417, 6.763], [7.335, 6.757, 8.976], [3.267, 5.384, 13.255], [6.572, 0.028, 9.175], [10.436, 5.496, 11.478], [4.053, 10.207, 8.228], [3.452, 9.07, 7.225], [10.32, 10.194, 5.593], [0.429, 7.787, 6.876], [9.6, 4.135, 7.091], [5.038, 9.494, 12.25], [4.993, 0.158, 9.426], [0.727, 4.237, 5.136], [5.634, 6.475, 11.749], [5.494, 3.707, 10.836], [9.934, 6.861, 10.685], [1.226, 7.245, 8.225], [0.24, 4.218, 8.21], [6.508, 5.363, 12.709], [5.361, 7.169, 6.708], [0.87, 9.965, 8.048], [9.397, 2.346, 5.102], [7.834, 9.709, 9.741], [0.922, 1.295, 9.784], [4.699, 8.564, 6.321], [8.252, 3.744, 11.49], [9.644, 3.925, 5.504], [10.428, 0.563, 8.723], [9.646, 7.934, 11.89], [9.147, 0.087, 9.494], [4.219, 6.012, 6.641], [7.773, 5.666, 7.735], [6.551, 6.678, 5.716], [1.609, 2.178, 10.984], [6.356, 6.398, 10.352], [10.04, 3.689, 9.523], [0.819, 9.331, 6.548], [3.933, 1.178, 16.097], [2.749, 7.837, 8.063], [1.814, 3.294, 5.982], [8.023, 8.305, 9.041], [2.29, 1.187, 12.006], [3.703, 9.522, 13.13], [5.688, 7.967, 12.438], [1.246, 7.171, 14.859], [6.019, 4.172, 6.371], [0.948, 5.666, 8.321], [6.687, 3.84, 11.974], [6.516, 2.861, 13.274], [9.992, 1.498, 7.47], [7.803, 9.65, 11.374], [1.41, 1.772, 5.572], [4.248, 3.244, 9.761], [2.364, 9.515, 6.097], [7.235, 5.285, 6.226], [4.103, 5.929, 11.911], [4.654, 1.698, 9.62], [0.616, 7.638, 9.766], [9.804, 4.049, 11.062], [9.002, 9.349, 12.454], [4.112, 3.984, 8.288], [5.928, 7.349, 8.236], [10.37, 1.303, 5.888], [8.328, 9.518, 13.964], [0.333, 2.975, 11.764], [1.483, 3.366, 7.58], [2.676, 3.914, 13.25], [4.616, 9.712, 10.696], [8.738, 6.211, 9.864], [2.733, 3.258, 10.39], [8.346, 4.826, 5.109], [1.731, 1.102, 21.205], [3.376, 5.133, 23.08], [10.374, 10.382, 23.077], [8.65, 2.538, 19.483], [6.874, 7.66, 22.89], [5.04, 1.262, 21.18], [7.03, 6.127, 19.164], [3.437, 7.415, 20.622], [6.598, 3.694, 20.364], [10.484, 3.91, 20.472], [3.351, 7.09, 18.578], [10.375, 3.659, 24.466], [2.103, 9.035, 20.172], [8.624, 2.365, 24.837], [8.599, 0.979, 21.344], [1.625, 0.995, 23.36], [9.158, 1.578, 14.71], [5.124, 7.617, 24.845], [3.376, 3.657, 24.463], [8.449, 6.084, 21.27], [5.127, 0.994, 23.36], [6.585, 1.079, 15.814], [1.565, 6.752, 21.222], [8.695, 8.582, 20.725], [3.374, 2.406, 22.876], [3.216, 5.3, 17.226], [4.672, 8.998, 20.652], [1.629, 4.805, 24.897], [3.375, 10.379, 23.074], [8.625, 6.251, 23.377], [1.624, 2.365, 24.83], [2.912, 4.507, 19.118], [2.186, 1.36, 17.077], [8.625, 10.062, 24.894], [10.376, 5.135, 23.084], [8.921, 9.149, 18.546], [10.374, 8.914, 24.472], [1.64, 8.022, 17.776], [1.793, 9.871, 17.21], [5.125, 2.364, 24.832], [10.368, 2.41, 22.879], [8.353, 4.608, 19.898], [5.126, 4.804, 24.895], [0.224, 8.411, 20.893], [10.366, 7.662, 22.891], [8.622, 7.618, 24.852], [3.664, 0.81, 18.667], [6.874, 2.408, 22.877], [1.1, 5.806, 17.618], [8.624, 0.998, 23.362], [10.333, 1.698, 20.494], [5.127, 6.246, 23.373], [6.876, 3.657, 24.465], [6.921, 8.71, 18.961], [5.09, 6.343, 21.22], [1.031, 8.68, 14.183], [6.977, 7.51, 20.704], [3.375, 8.913, 24.469], [6.877, 5.133, 23.082], [1.626, 10.06, 24.891], [0.945, 4.124, 18.782], [5.124, 10.06, 24.892], [1.622, 7.618, 24.844], [8.627, 4.806, 24.898], [6.959, 1.761, 20.485], [3.444, 0.118, 20.508], [6.875, 8.912, 24.471], [6.609, 1.075, 18.628], [1.625, 6.248, 23.374], [6.876, 10.38, 23.077], [3.373, 7.658, 22.888], [1.172, 1.178, 15.334], [10.199, 10.391, 12.66], [0.217, 7.853, 16.228], [0.785, 2.131, 18.525], [8.501, 2.153, 17.11], [8.187, 4.702, 15.731], [5.282, 5.427, 16.966], [7.388, 0.993, 14.065], [8.376, 7.507, 17.232], [5.224, 8.891, 16.916], [1.699, 9.302, 11.834], [2.263, 6.646, 13.553], [0.253, 5.815, 14.88], [5.892, 0.202, 12.882], [0.537, 3.353, 14.239], [10.322, 10.17, 15.082], [6.393, 7.267, 17.498], [2.54, 7.053, 16.035], [10.456, 7.805, 18.963], [4.255, 3.828, 20.963], [6.575, 7.031, 15.36], [3.85, 1.695, 13.679], [6.34, 5.194, 15.061], [4.359, 5.407, 14.493], [9.626, 6.029, 16.603], [9.42, 4.65, 18.127], [4.356, 8.033, 14.806], [5.286, 0.331, 17.308], [2.308, 3.558, 16.726], [9.268, 10.268, 16.9], [10.224, 10.299, 19.708]]}, "structure_after_r2SCAN": {"cell_angstrom": [10.5, 10.5, 30.0], "elements": "O Si Si Si O O O Si O O O Si Si O Si O Si Si Si O Si O O Si O O O Si Si O O O O O Si O O Si O O Si O O O O Si O O Si O O O O Si O Si O O O Si Si O O Si O O O O O O O O O O O O O O O Hf O O O Hf O O O Hf O O Hf O Hf O O O O Hf O O O Hf O O Hf O O Hf Hf Hf O O O Hf O Hf O O O O O Hf Hf Hf Hf O O O Hf Hf O O Hf O O O Hf Hf Hf O Hf O O O O O O Sr O O Zr O O Sr O O O Sr Zr Zr O O Sr O Sr Zr O Zr O Sr Zr O O O", "tags": "001111000001101110010001101001100011101001111100110101001111100011011110122121111112121212212111211222211221211221212212121221111222122211212221111111111111111111111111111111", "positions_angstrom": [[3.377, 3.662, 5.78], [4.443, 4.417, 6.763], [7.353, 6.762, 8.95], [3.232, 5.326, 13.159], [6.566, -0.008, 9.194], [10.459, 5.453, 11.446], [4.053, 10.207, 8.228], [3.452, 9.07, 7.225], [10.32, 10.194, 5.593], [0.429, 7.787, 6.876], [9.6, 4.135, 7.091], [5.051, 9.512, 12.2], [4.99, 0.149, 9.423], [0.727, 4.237, 5.136], [5.626, 6.476, 11.697], [5.478, 3.702, 10.831], [9.964, 6.831, 10.682], [1.226, 7.245, 8.225], [0.24, 4.218, 8.21], [6.489, 5.374, 12.665], [5.361, 7.169, 6.708], [0.87, 9.965, 8.048], [9.397, 2.346, 5.102], [7.853, 9.67, 9.696], [0.929, 1.287, 9.776], [4.699, 8.564, 6.321], [8.24, 3.739, 11.471], [9.644, 3.925, 5.504], [10.428, 0.563, 8.723], [9.693, 7.864, 11.917], [9.146, 0.088, 9.494], [4.219, 6.012, 6.641], [7.773, 5.666, 7.735], [6.551, 6.678, 5.716], [1.608, 2.169, 10.976], [6.377, 6.39, 10.322], [10.024, 3.672, 9.506], [0.819, 9.331, 6.548], [3.936, 1.21, 16.024], [2.749, 7.837, 8.063], [1.814, 3.294, 5.982], [8.054, 8.303, 8.928], [2.288, 1.173, 11.991], [3.758, 9.581, 13.139], [5.661, 7.97, 12.38], [1.216, 7.112, 14.76], [6.019, 4.172, 6.371], [0.948, 5.666, 8.321], [6.678, 3.85, 11.95], [6.516, 2.916, 13.29], [9.992, 1.498, 7.47], [7.825, 9.513, 11.319], [1.41, 1.772, 5.572], [4.238, 3.231, 9.748], [2.364, 9.515, 6.097], [7.235, 5.285, 6.226], [4.098, 5.923, 11.853], [4.671, 1.694, 9.624], [0.628, 7.634, 9.766], [9.799, 4.02, 11.045], [9.024, 9.283, 12.408], [4.112, 3.984, 8.288], [5.928, 7.349, 8.236], [10.37, 1.303, 5.888], [8.351, 9.457, 13.915], [0.311, 2.934, 11.743], [1.483, 3.366, 7.58], [2.63, 3.863, 13.116], [4.554, 9.693, 10.666], [8.746, 6.233, 9.865], [2.72, 3.241, 10.359], [8.346, 4.826, 5.109], [1.708, 0.838, 21.041], [3.343, 4.901, 22.893], [10.342, 10.15, 22.89], [8.636, 2.37, 19.343], [6.842, 7.428, 22.703], [5.026, 1.021, 20.998], [7.03, 5.957, 18.977], [3.402, 7.158, 20.425], [6.565, 3.507, 20.171], [10.48, 3.737, 20.309], [3.397, 6.953, 18.367], [10.343, 3.427, 24.279], [2.079, 8.789, 19.856], [8.591, 2.134, 24.65], [8.576, 0.78, 21.164], [1.592, 0.764, 23.173], [9.166, 1.532, 14.647], [5.092, 7.386, 24.658], [3.343, 3.426, 24.276], [8.419, 5.876, 21.098], [5.094, 0.763, 23.173], [6.567, 0.981, 15.662], [1.53, 6.566, 21.034], [8.65, 8.383, 20.566], [3.341, 2.175, 22.689], [3.18, 5.213, 17.052], [4.628, 8.747, 20.528], [1.596, 4.574, 24.71], [3.342, 10.148, 22.887], [8.592, 6.019, 23.19], [1.592, 2.133, 24.644], [2.902, 4.422, 18.98], [2.168, 1.245, 16.968], [8.593, 9.83, 24.707], [10.343, 4.903, 22.897], [8.836, 9.02, 18.416], [10.342, 8.683, 24.285], [1.629, 7.937, 17.693], [1.764, 9.762, 17.01], [5.092, 2.132, 24.645], [10.335, 2.179, 22.692], [8.321, 4.439, 19.716], [5.093, 4.572, 24.708], [0.165, 8.253, 20.711], [10.334, 7.43, 22.704], [8.59, 7.387, 24.665], [3.65, 0.62, 18.538], [6.841, 2.176, 22.69], [1.08, 5.745, 17.529], [8.592, 0.766, 23.175], [10.325, 1.533, 20.337], [5.095, 6.015, 23.186], [6.844, 3.426, 24.278], [6.84, 8.539, 18.838], [5.058, 6.101, 21.029], [1.049, 8.632, 14.101], [6.92, 7.31, 20.527], [3.343, 8.682, 24.282], [6.844, 4.902, 22.895], [1.594, 9.829, 24.704], [0.937, 4.004, 18.624], [5.091, 9.828, 24.705], [1.59, 7.387, 24.657], [8.594, 4.574, 24.711], [6.948, 1.582, 20.336], [3.423, -0.131, 20.35], [6.843, 8.681, 24.284], [6.632, 0.869, 18.481], [1.593, 6.016, 23.187], [6.843, 10.148, 22.89], [3.34, 7.426, 22.702], [1.167, 1.106, 15.24], [10.192, 10.359, 12.576], [0.189, 7.793, 16.118], [0.805, 1.976, 18.428], [8.463, 2.065, 16.979], [8.156, 4.648, 15.639], [5.258, 5.277, 16.844], [7.435, 0.942, 13.953], [8.314, 7.43, 17.072], [5.198, 8.794, 16.751], [1.733, 9.308, 11.785], [2.236, 6.592, 13.456], [0.226, 5.756, 14.786], [5.949, 0.249, 12.694], [0.543, 3.278, 14.207], [10.346, 10.07, 15.051], [6.326, 7.137, 17.331], [2.503, 6.971, 15.924], [10.373, 7.658, 18.792], [4.222, 3.597, 20.765], [6.502, 6.905, 15.232], [3.894, 1.696, 13.604], [6.313, 5.046, 14.947], [4.286, 5.29, 14.43], [9.61, 5.965, 16.503], [9.424, 4.498, 17.971], [4.304, 7.927, 14.678], [5.272, 0.225, 17.154], [2.176, 3.484, 16.623], [9.253, 10.186, 16.818], [10.212, 10.109, 19.582]]}, "run_times": ["melt and quench of 2 cells with the learned potential PET-MAD, 64 runs (174 atoms): 2,868 to 5,263 s each on 4 vCPUs (AMD EPYC, Intel Xeon).", "r²SCAN relaxation, 127 runs (174 atoms): 126 to 1,047 s each on 16 vCPUs (AMD EPYC, Intel Xeon).", "HSE06 single point, 4 runs (174 atoms): 421 to 773 s each on 16 vCPUs (AMD EPYC)."]}